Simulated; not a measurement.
{"formula": "La2MgZnS5", "space_group": "Cmc2_1", "property": "Seebeck coefficient against doping and temperature", "of": {"carriers": "electrons"}, "method": {"name": "Boltzmann equation at a constant relaxation time, on r²SCAN's bands with spin–orbit coupling", "program": "The DFT code and BoltzTraP2 26.3.1", "known_error": "In our only tests with gaps over 1 eV in r²SCAN, on three oxides and TiCoSb, whose gaps reach 2.2 eV, it fell short of all 14 measured coefficients, typically by a third. Our checks add no k-points between the lines that a note describes, so a value can occasionally be off by several times what they show, above all where many bands cross near an edge, as in a supercell."}, "notes": ["Each mass is that of one parabolic band with as many electrons and the same conductivity or Seebeck coefficient.", "The values without an axis are for grains of all orientations side by side.", "While one sign of carrier conducts, the coefficient depends on how the relaxation time changes with energy, and not on its length. The second set of values has scattering in proportion to the density of states, which in doped crystals missed measurements by more, nearly always falling short, and sometimes had the wrong sign.", "The highest power factor is sought among the dopings of 10¹⁷ to 10²¹ per cm³ that give the coefficient the carriers' own sign, and leave the Fermi level within 0.5 eV of the gap.", "Doping only moves the Fermi level in the static crystal's bands, which is crude at 10²¹ per cm³. Phonon drag and polarons are left out, and whether the crystal can be so doped or so heated isn't calculated.", "The remaining notes are on the crystal's structure and ground state.", "The gap in r²SCAN is typically 20 to 30% too narrow, by our tests."], "structure": {"cell": {"a": 3.962, "b": 16.786, "c": 11.634}, "sites": [["La", "4a", 0, 0.1153, 0], ["La", "4a", 0, 0.1325, 0.3841], ["Mg", "4a", 0, 0.2045, 0.6759], ["Zn", "4a", 0, 0.4448, 0.2333], ["S", "4a", 0, 0.0493, 0.6332], ["S", "4a", 0, 0.2888, 0.0263], ["S", "4a", 0, 0.3123, 0.3279], ["S", "4a", 0, 0.3547, 0.687], ["S", "4a", 0, 0.4968, 0.9119]], "relaxed_in": "r²SCAN", "starting_structure": "a calculated one from the Alexandria database"}, "values": {"net_doping_per_cm3": [1e+18, 1e+19, 1e+20, 1e+21], "seebeck_coefficient_microvolt_per_K": {"300 K": [-462, -267, -100, -20], "600 K": [-550, -353, -167, -40], "900 K": [-600, -402, -210, -58]}, "seebeck_coefficient_with_scattering_by_density_of_states_microvolt_per_K": {"300 K": [-417, -225, -71, -3], "600 K": [-503, -307, -126, -8], "900 K": [-551, -354, -164, -19]}, "seebeck_coefficient_by_axis_microvolt_per_K": {"a": {"300 K": [-461, -267, -101, -25], "600 K": [-552, -354, -170, -51], "900 K": [-606, -408, -217, -74]}, "b": {"300 K": [-463, -268, -100, -2], "600 K": [-544, -347, -157, -13], "900 K": [-583, -385, -189, -26]}, "c": {"300 K": [-461, -267, -100, null], "600 K": [-550, -353, -168, null], "900 K": [-600, -402, -210, null]}}, "conductivity_over_relaxation_time_1e18_per_ohm_m_s": {"300 K": [0.039, 0.39, 3.8, 28], "600 K": [0.038, 0.38, 3.7, 27], "900 K": [0.036, 0.36, 3.5, 26]}, "conductivity_over_relaxation_time_by_axis_1e18_per_ohm_m_s": {"a": {"300 K": [0.054, 0.54, 5.3, 45], "600 K": [0.052, 0.52, 5.1, 44], "900 K": [0.051, 0.51, 5.0, 43]}, "b": {"300 K": [0.019, 0.19, 1.9, 7.0], "600 K": [0.019, 0.19, 1.8, 7.5], "900 K": [0.017, 0.17, 1.6, 7.5]}, "c": {"300 K": [0.043, 0.43, 4.2, null], "600 K": [0.042, 0.42, 4.1, null], "900 K": [0.04, 0.4, 3.9, null]}}, "undoped_seebeck_coefficient_microvolt_per_K": {"900 K": -302}, "undoped_seebeck_coefficient_with_scattering_by_density_of_states_microvolt_per_K": {"900 K": -640}, "undoped_seebeck_coefficient_by_axis_microvolt_per_K": {"a": {"900 K": -447}, "b": {"900 K": 62}, "c": {"900 K": null}}, "undoped_conductivity_over_relaxation_time_1e18_per_ohm_m_s": {"900 K": 0.00035}, "undoped_conductivity_over_relaxation_time_by_axis_1e18_per_ohm_m_s": {"a": {"900 K": 0.00045}, "b": {"900 K": 0.00023}, "c": {"900 K": 0.00038}}, "undoped_carriers_of_each_sign_per_cm3": {"900 K": 6500000000000000.0}, "fermi_level_above_the_conduction_band_bottom_eV": {"300 K": [-0.07, -0.01, 0.09, 0.42], "600 K": [-0.2, -0.08, 0.07, 0.41], "900 K": [-0.35, -0.17, 0.03, 0.4]}, "conductivity_mass_in_electron_masses": {"300 K": [0.73, 0.73, 0.74, 1.0], "600 K": [0.75, 0.75, 0.77, 1.0], "900 K": [0.79, 0.79, 0.81, 1.1]}, "seebeck_mass_in_electron_masses": {"300 K": [0.78, 0.78, 0.78, 0.66], "600 K": [0.77, 0.77, 0.77, 0.67], "900 K": [0.76, 0.76, 0.75, 0.66]}, "highest_power_factor_over_relaxation_time_1e10_W_per_m_K2_s": {"300 K": 4.0, "600 K": 10, "900 K": 17}, "doping_at_that_power_factor_per_cm3": {"300 K": 6e+19, "600 K": 1e+20, "900 K": 2e+20}, "seebeck_coefficient_at_that_power_factor_microvolt_per_K": {"300 K": -131, "600 K": -142, "900 K": -155}, "gap_of_these_bands_eV": 1.55}, "ground_state": {"method": "r²SCAN", "program": "dft", "energy_above_hull_meV_per_atom": 15, "magnetic_order": "none"}, "notes_on_the_results": {"notes": ["The bands have a gap of 1.55 eV, against a gap of 1.57 eV without spin–orbit coupling. r²SCAN puts empty f bands too low and filled ones too high, so these results would be unreliable if the narrow f bands of La lay near a band edge, which this calculation doesn't tell.", "Within 0.3 eV of their bottom, the conduction bands have minima at the zone-boundary point k = (0, 1, 0) (one valley). Here k is in the reciprocal axes of the conventional cell. Valleys with a barrier of under 15 meV between them count as one. Where two bands cross, the interpolation can make the crossing look like a valley.", "The sums count the calculated bands' states within 1.2 eV of the band edges, with BoltzTraP2's limit on the Fermi function's argument (fd._FD_XMAX) set to 60. For the second set, our script finds the mean squared velocity at each energy in bins of 0.005 meV, on up to eight randomly shifted k-meshes.", "BoltzTraP2 interpolated the bands from 221 k-points that symmetry leaves distinct, and misses further points near the edges by about 2 meV. The crystal's lattice planes lie up to 11.6 Å apart, so each k-point near a band edge was put on a line of 12 across the zone, at right angles to those planes. As a check, the sums were repeated with lines of half as many, and with a Fourier series that is smoother from one line to the next, each time with other random shifts. That changes the given tables of Seebeck coefficients and conductivities by 4% or less, with a coefficient's size taken as at least 86 μV/K and at most 500. Any that it changes by over 5%, or doesn't give, is null, as is an axis's coefficient wherever its conductivity is. So is any mass or power factor that rests on one, or itself changes by over 10%, or whose best doping isn't settled.", "The undoped values hang on the gap, and the coefficient above all on the assumption that electrons and holes have the same relaxation time. At 900 K they hold only for a perfect crystal, since a real one's defects can outnumber so few carriers. At 300 and 600 K so few carriers cross the gap that they aren't given."]}, "run_times": {"this_property": ["r²SCAN+SOC single point with band energies, 3 runs (18 atoms, 24 k-points): from 35 s (bands at 28 k-points) to 2.0 min (bands at 83 k-points) on 16 vCPUs (Intel Xeon), summing to 3.2 min.", "r²SCAN+SOC single point with band energies (18 atoms, 24 k-points, bands at 130 k-points): 4.2 min on 16 vCPUs (Intel Xeon).", "BoltzTraP2, band interpolation and Boltzmann transport, 3 runs (18 atoms, 28 bands): from 20 s to 27 s (both of those: 221 irreducible k-points) on 4 vCPUs (AMD EPYC), summing to 69 s.", "BoltzTraP2, band interpolation and search for valleys (18 atoms, 28 bands, 97 irreducible k-points): 2 s on 4 vCPUs (Intel Xeon).", "Together these used 2.1 vCPU-hours."]}}